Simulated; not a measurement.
{"series": "CH2CH(CH2)O* → CH2CHCH2* + O*, on the clean faces of conductors", "what_changes": "the face", "about": "These values are gathered from the members' own records, and the series may have further members that aren't given here. A pair of members is compared in the methods that have both. The methods disagree on it if two put it in opposite orders, each by more than any stated margin, and it's otherwise too close to tell if one is within that margin. Signs are counted likewise. A percentage is null where the mean size is within the margin. Agreement between methods doesn't show that they're right.", "quantities": [{"quantity": "the reaction's energy, in eV", "methods_and_checks": ["Plane-wave PAW DFT. rev-vdW-DF2 made the structures and vibrations, from starts that learned potentials proposed, and r²SCAN+rVV10, optB88-vdW and RPBE are single points on those structures. optB88-vdW is close kin to rev-vdW-DF2, so their agreement shows little, and RPBE has no dispersion, so it binds large fragments too weakly. A star marks what is adsorbed. Each fragment is alone in its cell on a clean face, where a film that grows is crowded and rough. Energies are electronic, with no zero-point energy unless they say so. Against 9 binding energies of H, O and small molecules on Ru, Rh and Ir, derived from measurements, the mean absolute error was 0.33 eV (29% of the mean size) in rev-vdW-DF2, 0.49 (43%) in r²SCAN+rVV10, 0.33 (29%) in optB88-vdW and 0.29 (25%) in RPBE. In rev-vdW-DF2, all of them were too strong. RPBE's error is mostly that of NH₃ and two alkanes, which it binds too weakly or not at all. In rev-vdW-DF2, 7 differences between them of over 0.2 eV (0.61 on average) were 25% off, and 100% had the right sign. So rev-vdW-DF2 missed our pass mark (0.2 eV and 25%, with differences under 50% off and 85% right in sign). Trends between faces are barely tested. No measured case had a halogen, a precursor or a large ligand, or was on Mo or a compound."], "members": [{"member": "Ir(100)", "rev-vdW-DF2": -0.24, "r²SCAN+rVV10": -0.22, "optB88-vdW": -0.25, "RPBE": -0.32}, {"member": "Ir(111)", "rev-vdW-DF2": -0.39, "r²SCAN+rVV10": -0.48, "optB88-vdW": -0.37, "RPBE": -0.33}, {"member": "Ir(211)", "rev-vdW-DF2": -1.46, "r²SCAN+rVV10": -1.61, "optB88-vdW": -1.43, "RPBE": -1.56}, {"member": "Mo(110)", "rev-vdW-DF2": -1.93, "r²SCAN+rVV10": -2.0, "optB88-vdW": -1.9, "RPBE": -1.95}, {"member": "Mo(111)", "rev-vdW-DF2": -1.24, "r²SCAN+rVV10": -1.31, "optB88-vdW": -1.23, "RPBE": -1.07}, {"member": "Mo(321)", "rev-vdW-DF2": -1.63, "r²SCAN+rVV10": -1.7, "optB88-vdW": -1.68, "RPBE": -1.76}, {"member": "Pt(111)", "rev-vdW-DF2": -0.29, "r²SCAN+rVV10": -0.41, "optB88-vdW": -0.25, "RPBE": -0.14}, {"member": "Rh(100)", "rev-vdW-DF2": -0.62, "r²SCAN+rVV10": -0.73, "optB88-vdW": -0.59, "RPBE": -0.59}, {"member": "Rh(211)", "rev-vdW-DF2": -1.4, "r²SCAN+rVV10": -1.42, "optB88-vdW": -1.43, "RPBE": -1.63}], "agreement": {"margin": 0.05, "all methods but RPBE": {"on_each_member's_sign": {"agree": 9, "disagree": 0}, "on_each_pair's_order": {"agree": 34, "disagree": 0, "too_close_to_tell": 2}}, "all methods": {"on_each_member's_sign": {"agree": 9, "disagree": 0}, "on_each_pair's_order": {"agree": 33, "disagree": 2, "too_close_to_tell": 1}}, "r²SCAN+rVV10 against rev-vdW-DF2": {"on_each_member's_sign": {"agree": 9, "disagree": 0}, "on_each_pair's_order": {"agree": 35, "disagree": 0, "too_close_to_tell": 1}, "mean_difference": -0.0756, "mean_absolute_difference_as_percent_of_the_mean_size": 7.8, "mean_absolute_difference_in_changes_between_members_as_percent_of_their_mean_size": 7.9}, "optB88-vdW against rev-vdW-DF2": {"on_each_member's_sign": {"agree": 9, "disagree": 0}, "on_each_pair's_order": {"agree": 34, "disagree": 0, "too_close_to_tell": 2}, "mean_difference": 0.00778, "mean_absolute_difference_as_percent_of_the_mean_size": 2.7, "mean_absolute_difference_in_changes_between_members_as_percent_of_their_mean_size": 4.7}, "RPBE against rev-vdW-DF2": {"on_each_member's_sign": {"agree": 9, "disagree": 0}, "on_each_pair's_order": {"agree": 33, "disagree": 1, "too_close_to_tell": 2}, "mean_difference": -0.0167, "mean_absolute_difference_as_percent_of_the_mean_size": 10.5, "mean_absolute_difference_in_changes_between_members_as_percent_of_their_mean_size": 20.9}}}, {"quantity": "the barrier, as the rise from the reactants to the highest of them, the top and the products, in eV", "methods_and_checks": ["Plane-wave PAW DFT. rev-vdW-DF2 made the structures and vibrations, from starts that learned potentials proposed, and r²SCAN+rVV10, optB88-vdW and RPBE are single points on those structures. optB88-vdW is close kin to rev-vdW-DF2, so their agreement shows little, and RPBE has no dispersion, so it binds large fragments too weakly. A star marks what is adsorbed. Each fragment is alone in its cell on a clean face, where a film that grows is crowded and rough. Energies are electronic, with no zero-point energy unless they say so. Against 15 barriers of small molecules on Ru, Rh, Ir and NiAl, derived from measurements (three are those of functionals that match molecular beams, one of them RPBE), the mean absolute error was 0.41 eV (46% of the mean size) in rev-vdW-DF2, 0.50 (55%) in r²SCAN+rVV10, 0.35 (39%) in optB88-vdW and 0.16 (18%) in RPBE. On average rev-vdW-DF2 put the 7 from the gas 0.56 eV (77%) too low, the 5 splittings on the surface 0.29 eV (31%) too low and the 3 recombinations 0.28 eV (22%) too high. In rev-vdW-DF2, 29 differences between them of over 0.2 eV (0.87 on average) were 58% off, and 86% had the right sign. So rev-vdW-DF2 missed our pass mark (0.2 eV and 25%, with differences under 50% off and 85% right in sign). RPBE met it. Trends between faces are barely tested. No measured case had a halogen, a precursor or a large ligand, or was on Mo or a silicide."], "members": [{"member": "Ir(100)", "rev-vdW-DF2": 0.63, "r²SCAN+rVV10": 0.7, "optB88-vdW": 0.58, "RPBE": 0.59}, {"member": "Ir(111)", "rev-vdW-DF2": 1.11, "r²SCAN+rVV10": 1.13, "optB88-vdW": 1.1, "RPBE": 1.23}, {"member": "Ir(211)", "rev-vdW-DF2": 0.7, "r²SCAN+rVV10": 0.69, "optB88-vdW": 0.69, "RPBE": 0.8}, {"member": "Mo(110)", "rev-vdW-DF2": 0.08, "r²SCAN+rVV10": 0.11, "optB88-vdW": 0.08, "RPBE": 0.09}, {"member": "Mo(111)", "rev-vdW-DF2": 0.37, "r²SCAN+rVV10": 0.44, "optB88-vdW": 0.31, "RPBE": 0.36}, {"member": "Mo(321)", "rev-vdW-DF2": 0.19, "r²SCAN+rVV10": 0.23, "optB88-vdW": 0.18, "RPBE": 0.17}, {"member": "Pt(111)", "rev-vdW-DF2": 1.12, "r²SCAN+rVV10": 1.08, "optB88-vdW": 1.13, "RPBE": 1.31}, {"member": "Rh(100)", "rev-vdW-DF2": 0.61, "r²SCAN+rVV10": 0.7, "optB88-vdW": 0.58, "RPBE": 0.59}, {"member": "Rh(211)", "rev-vdW-DF2": 0.31, "r²SCAN+rVV10": 0.29, "optB88-vdW": 0.31, "RPBE": 0.51}], "agreement": {"margin": 0.05, "all methods but RPBE": {"on_each_member's_sign": {"agree": 9, "disagree": 0}, "on_each_pair's_order": {"agree": 31, "disagree": 0, "too_close_to_tell": 5}}, "all methods": {"on_each_member's_sign": {"agree": 9, "disagree": 0}, "on_each_pair's_order": {"agree": 31, "disagree": 1, "too_close_to_tell": 4}}, "r²SCAN+rVV10 against rev-vdW-DF2": {"on_each_member's_sign": {"agree": 9, "disagree": 0}, "on_each_pair's_order": {"agree": 32, "disagree": 0, "too_close_to_tell": 4}, "mean_difference": 0.0278, "mean_absolute_difference_as_percent_of_the_mean_size": 7.6, "mean_absolute_difference_in_changes_between_members_as_percent_of_their_mean_size": 12.2}, "optB88-vdW against rev-vdW-DF2": {"on_each_member's_sign": {"agree": 9, "disagree": 0}, "on_each_pair's_order": {"agree": 33, "disagree": 0, "too_close_to_tell": 3}, "mean_difference": -0.0178, "mean_absolute_difference_as_percent_of_the_mean_size": 3.5, "mean_absolute_difference_in_changes_between_members_as_percent_of_their_mean_size": 6.2}, "RPBE against rev-vdW-DF2": {"on_each_member's_sign": {"agree": 9, "disagree": 0}, "on_each_pair's_order": {"agree": 33, "disagree": 1, "too_close_to_tell": 2}, "mean_difference": 0.0589, "mean_absolute_difference_as_percent_of_the_mean_size": 13.9, "mean_absolute_difference_in_changes_between_members_as_percent_of_their_mean_size": 24.9}}}]}